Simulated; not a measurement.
{"material": "amorphous Zn₀.₉Zr₀.₁O₁.₁ on GaN", "family": "amorphous insulators on GaN and silicon carbide", "design": {"channel": "GaN", "host": "Zn", "guest": "Zr", "share": 0.1, "nitrogen": 0}, "what": "one periodic stack of amorphous Zn₀.₉Zr₀.₁O₁.₁ and GaN(0001), with two interfaces", "formula": "Ga120Zn60Zr7H18N120O83", "method": "Quenched from the melt with the learned potential PET-MAD, and partly relaxed in r²SCAN with the channel's inner planes held. The barriers use this stack's line-up, HSE06 edges for the channel, and dielectric-dependent PBE0 edges for the vibrating glass. The channel is two mirrored halves, whose backs are capped with hydrogen and face each other across a gap.", "check_against_measurements": {"summary": "Barriers for holes were compared with 18 photoemission values from three groups, mostly of simple oxides on GaN. A change of insulator within one group's values was 0.63 eV off, against 1.03 eV for predicting no change, but among the metal oxides alone it was hardly better than predicting no change. Barriers for electrons failed the same check (1.6 eV off, no better than no change), and oxynitrides, the interface's own dipole and the other properties are unchecked.", "properties": {"barrier for holes": {"bar": "missed, with an error in a change of 0.63 eV, where 0.5 was allowed and predicting no change gives 1.03", "least_change_taken_as_resolved": "0.65 eV"}}, "failed": {"barrier for electrons": "an error in a change of 1.63 eV, against a bar of 0.50 and 1.60 for predicting no change"}}, "known_limit": "Against 12 measured cases on GaN and SiC, ten of this method's conduction edges were within about 0.8 eV, as often high as low. MgO's was about 3 eV too low, and that of an oxide of Al and Ti 1.5 eV too high. So a change in the barrier for electrons between insulators was no better than predicting none.", "caveats": ["By our own rule, a cell is partly crystallised if its cations' strongest Bragg peak is over half a perfect crystal's. Glassy ones have 0.15 to 0.4 of it, and some lie between.", "The hybrid's gaps of these glasses can miss those of real films by about 2 eV either way. Silica's is 9.9 eV against a measured 8.9 (Afanas'ev and Stesmans, 2000), and MgO's barriers on GaN are 2.3 eV for holes and 0.1 for electrons, against a measured 1.2 and 2.8 (Supardan and colleagues, 2019)."], "against_photoemission": "This very pair wasn't compared. In the check's ZnO on GaN, the barrier for holes is 0.71 eV below one group's measured value. This design may miss by another amount.", "quench_ps": 14.4, "partly_crystallised": false, "strongest_bragg_peak_of_the_cations": 0.269, "barriers_ev": {"electrons": -0.712, "holes": 0.874}, "r2scan_gap_at_one_k_point_ev": 1.886, "largest_force_left_ev_angstrom": 0.057, "structure_from_learned_potential": {"lattice_angstrom": [[9.567, 5.524, 0.0], [-9.567, 5.524, 0.0], [0.0, 0.0, 48.827]], "sites_fractional": [["Ga", 0.9999, 0.5005, 0.5751], ["Ga", 0.1665, 0.8345, 0.5751], ["Ga", 0.002, 0.0041, 0.5749], ["Ga", 0.1647, 0.3352, 0.5747], ["Ga", 0.3324, 0.6671, 0.5764], ["Ga", 0.3309, 0.1676, 0.5742], ["Ga", 0.5028, 0.5035, 0.5734], ["Ga", 0.6655, 0.8326, 0.5744], ["Ga", 0.5, 0.0037, 0.5745], ["Ga", 0.6673, 0.3359, 0.574], ["Ga", 0.8342, 0.6708, 0.5746], ["Ga", 0.8294, 0.1653, 0.5729], ["N", 0.167, 0.6672, 0.5621], ["N", 0.3319, 0.0013, 0.5615], ["N", 0.1665, 0.17, 0.5612], ["N", 0.3331, 0.5022, 0.5619], ["N", 0.4978, 0.8339, 0.5622], ["N", 0.4993, 0.3338, 0.5613], ["N", 0.6684, 0.6689, 0.5607], ["N", 0.833, 0.9993, 0.5613], ["N", 0.6649, 0.1689, 0.5606], ["N", 0.8346, 0.5032, 0.5617], ["N", 0.0015, 0.8369, 0.5617], ["N", 0.998, 0.3338, 0.5613], ["Ga", 0.1671, 0.6668, 0.522], ["Ga", 0.333, 1.0, 0.5216], ["Ga", 0.1666, 0.1671, 0.5215], ["Ga", 0.3331, 0.5006, 0.5218], ["Ga", 0.4994, 0.833, 0.522], ["Ga", 0.4999, 0.3332, 0.5214], ["Ga", 0.6672, 0.6671, 0.5212], ["Ga", 0.8335, 0.9995, 0.5215], ["Ga", 0.6662, 0.1669, 0.5211], ["Ga", 0.8338, 0.5005, 0.5217], ["Ga", 0.0004, 0.8339, 0.5217], ["Ga", 0.0, 0.3337, 0.5215], ["N", 0.0, 0.5, 0.5083], ["N", 0.1667, 0.8333, 0.5083], ["N", 0.0, 0.0, 0.5083], ["N", 0.1667, 0.3333, 0.5083], ["N", 0.3333, 0.6667, 0.5083], ["N", 0.3333, 0.1667, 0.5083], ["N", 0.5, 0.5, 0.5083], ["N", 0.6667, 0.8333, 0.5083], ["N", 0.5, 0.0, 0.5083], ["N", 0.6667, 0.3333, 0.5083], ["N", 0.8333, 0.6667, 0.5083], ["N", 0.8333, 0.1667, 0.5083], ["Ga", 0.0, 0.5, 0.4682], ["Ga", 0.1667, 0.8333, 0.4682], ["Ga", 0.0, 0.0, 0.4682], ["Ga", 0.1667, 0.3333, 0.4682], ["Ga", 0.3333, 0.6667, 0.4682], ["Ga", 0.3333, 0.1667, 0.4682], ["Ga", 0.5, 0.5, 0.4682], ["Ga", 0.6667, 0.8333, 0.4682], ["Ga", 0.5, 0.0, 0.4682], ["Ga", 0.6667, 0.3333, 0.4682], ["Ga", 0.8333, 0.6667, 0.4682], ["Ga", 0.8333, 0.1667, 0.4682], ["N", 0.1667, 0.6667, 0.4551], ["N", 0.3333, 1.0, 0.4551], ["N", 0.1667, 0.1667, 0.4551], ["N", 0.3333, 0.5, 0.4551], ["N", 0.5, 0.8333, 0.4551], ["N", 0.5, 0.3333, 0.4551], ["N", 0.6667, 0.6667, 0.4551], ["N", 0.8333, 1.0, 0.4551], ["N", 0.6667, 0.1667, 0.4551], ["N", 0.8333, 0.5, 0.4551], ["N", 0.0, 0.8333, 0.4551], ["N", 1.0, 0.3333, 0.4551], ["Ga", 0.1667, 0.6667, 0.4151], ["Ga", 0.3333, 1.0, 0.4151], ["Ga", 0.1667, 0.1667, 0.4151], ["Ga", 0.3333, 0.5, 0.4151], ["Ga", 0.5, 0.8333, 0.4151], ["Ga", 0.5, 0.3333, 0.4151], ["Ga", 0.6667, 0.6667, 0.4151], ["Ga", 0.8333, 1.0, 0.4151], ["Ga", 0.6667, 0.1667, 0.4151], ["Ga", 0.8333, 0.5, 0.4151], ["Ga", 0.0, 0.8333, 0.4151], ["Ga", 1.0, 0.3333, 0.4151], ["N", 0.0, 0.5, 0.4019], ["N", 0.1667, 0.8333, 0.4019], ["N", 0.0, 0.0, 0.4019], ["N", 0.1667, 0.3333, 0.4019], ["N", 0.3333, 0.6667, 0.4019], ["N", 0.3333, 0.1667, 0.4019], ["N", 0.5, 0.5, 0.4019], ["N", 0.6667, 0.8333, 0.4019], ["N", 0.5, 0.0, 0.4019], ["N", 0.6667, 0.3333, 0.4019], ["N", 0.8333, 0.6667, 0.4019], ["N", 0.8333, 0.1667, 0.4019], ["Ga", 0.0, 0.5, 0.3619], ["Ga", 0.1667, 0.8333, 0.3619], ["Ga", 0.0, 0.0, 0.3619], ["Ga", 0.1667, 0.3333, 0.3619], ["Ga", 0.3333, 0.6667, 0.3619], ["Ga", 0.3333, 0.1667, 0.3619], ["Ga", 0.5, 0.5, 0.3619], ["Ga", 0.6667, 0.8333, 0.3619], ["Ga", 0.5, 0.0, 0.3619], ["Ga", 0.6667, 0.3333, 0.3619], ["Ga", 0.8333, 0.6667, 0.3619], ["Ga", 0.8333, 0.1667, 0.3619], ["N", 0.1667, 0.6667, 0.3488], ["N", 0.3333, 1.0, 0.3488], ["N", 0.1667, 0.1667, 0.3488], ["N", 0.3333, 0.5, 0.3488], ["N", 0.5, 0.8333, 0.3488], ["N", 0.5, 0.3333, 0.3488], ["N", 0.6667, 0.6667, 0.3488], ["N", 0.8333, 1.0, 0.3488], ["N", 0.6667, 0.1667, 0.3488], ["N", 0.8333, 0.5, 0.3488], ["N", 0.0, 0.8333, 0.3488], ["N", 1.0, 0.3333, 0.3488], ["H", 0.3333, 1.0, 0.3279], ["H", 0.1667, 0.1667, 0.3279], ["H", 0.3333, 0.5, 0.3279], ["H", 0.5, 0.8333, 0.3279], ["H", 0.6667, 0.6667, 0.3279], ["H", 0.6667, 0.1667, 0.3279], ["H", 0.8333, 0.5, 0.3279], ["H", 0.0, 0.8333, 0.3279], ["H", 1.0, 0.3333, 0.3279], ["Ga", 0.0015, 0.5033, 0.9995], ["Ga", 0.1695, 0.8342, 0.0001], ["Ga", 0.0049, 0.006, 0.0005], ["Ga", 0.1709, 0.3356, 0.0002], ["Ga", 0.3366, 0.6663, 0.9972], ["Ga", 0.3376, 0.1692, 0.0025], ["Ga", 0.507, 0.5047, 0.0002], ["Ga", 0.6711, 0.8359, 0.9989], ["Ga", 0.4992, 0.9999, 0.0004], ["Ga", 0.6686, 0.3348, 0.0015], ["Ga", 0.8364, 0.6698, 0.002], ["Ga", 0.835, 0.1704, 0.9989], ["N", 0.1712, 0.6671, 0.0122], ["N", 0.3351, 0.0005, 0.014], ["N", 0.17, 0.17, 0.0139], ["N", 0.3377, 0.5024, 0.0125], ["N", 0.5025, 0.8333, 0.0119], ["N", 0.5038, 0.3378, 0.0141], ["N", 0.6701, 0.6718, 0.0136], ["N", 0.8354, 0.0038, 0.0123], ["N", 0.6681, 0.1662, 0.013], ["N", 0.8357, 0.5022, 0.0139], ["N", 0.0035, 0.8378, 0.0135], ["N", 0.0019, 0.335, 0.0125], ["Ga", 0.1678, 0.6666, 0.0525], ["Ga", 0.3335, 0.9996, 0.0536], ["Ga", 0.1668, 0.1672, 0.0535], ["Ga", 0.334, 0.5008, 0.0527], ["Ga", 0.5001, 0.8327, 0.0524], ["Ga", 0.5007, 0.3344, 0.0536], ["Ga", 0.6669, 0.6676, 0.0533], ["Ga", 0.8332, 0.0004, 0.0527], ["Ga", 0.667, 0.1662, 0.0531], ["Ga", 0.8341, 0.5002, 0.0535], ["Ga", 0.001, 0.8343, 0.0533], ["Ga", 0.0001, 0.3334, 0.0527], ["N", 0.0, 0.5, 0.0663], ["N", 0.1667, 0.8333, 0.0663], ["N", 0.0, 0.0, 0.0663], ["N", 0.1667, 0.3333, 0.0663], ["N", 0.3333, 0.6667, 0.0663], ["N", 0.3333, 0.1667, 0.0663], ["N", 0.5, 0.5, 0.0663], ["N", 0.6667, 0.8333, 0.0663], ["N", 0.5, 0.0, 0.0663], ["N", 0.6667, 0.3333, 0.0663], ["N", 0.8333, 0.6667, 0.0663], ["N", 0.8333, 0.1667, 0.0663], ["Ga", 0.0, 0.5, 0.1064], ["Ga", 0.1667, 0.8333, 0.1064], ["Ga", 0.0, 0.0, 0.1064], ["Ga", 0.1667, 0.3333, 0.1064], ["Ga", 0.3333, 0.6667, 0.1064], ["Ga", 0.3333, 0.1667, 0.1064], ["Ga", 0.5, 0.5, 0.1064], ["Ga", 0.6667, 0.8333, 0.1064], ["Ga", 0.5, 0.0, 0.1064], ["Ga", 0.6667, 0.3333, 0.1064], ["Ga", 0.8333, 0.6667, 0.1064], ["Ga", 0.8333, 0.1667, 0.1064], ["N", 0.1667, 0.6667, 0.1195], ["N", 0.3333, 1.0, 0.1195], ["N", 0.1667, 0.1667, 0.1195], ["N", 0.3333, 0.5, 0.1195], ["N", 0.5, 0.8333, 0.1195], ["N", 0.5, 0.3333, 0.1195], ["N", 0.6667, 0.6667, 0.1195], ["N", 0.8333, 1.0, 0.1195], ["N", 0.6667, 0.1667, 0.1195], ["N", 0.8333, 0.5, 0.1195], ["N", 0.0, 0.8333, 0.1195], ["N", 1.0, 0.3333, 0.1195], ["Ga", 0.1667, 0.6667, 0.1596], ["Ga", 0.3333, 1.0, 0.1596], ["Ga", 0.1667, 0.1667, 0.1596], ["Ga", 0.3333, 0.5, 0.1596], ["Ga", 0.5, 0.8333, 0.1596], ["Ga", 0.5, 0.3333, 0.1596], ["Ga", 0.6667, 0.6667, 0.1596], ["Ga", 0.8333, 1.0, 0.1596], ["Ga", 0.6667, 0.1667, 0.1596], ["Ga", 0.8333, 0.5, 0.1596], ["Ga", 0.0, 0.8333, 0.1596], ["Ga", 1.0, 0.3333, 0.1596], ["N", 0.0, 0.5, 0.1727], ["N", 0.1667, 0.8333, 0.1727], ["N", 0.0, 0.0, 0.1727], ["N", 0.1667, 0.3333, 0.1727], ["N", 0.3333, 0.6667, 0.1727], ["N", 0.3333, 0.1667, 0.1727], ["N", 0.5, 0.5, 0.1727], ["N", 0.6667, 0.8333, 0.1727], ["N", 0.5, 0.0, 0.1727], ["N", 0.6667, 0.3333, 0.1727], ["N", 0.8333, 0.6667, 0.1727], ["N", 0.8333, 0.1667, 0.1727], ["Ga", 0.0, 0.5, 0.2128], ["Ga", 0.1667, 0.8333, 0.2128], ["Ga", 0.0, 0.0, 0.2128], ["Ga", 0.1667, 0.3333, 0.2128], ["Ga", 0.3333, 0.6667, 0.2128], ["Ga", 0.3333, 0.1667, 0.2128], ["Ga", 0.5, 0.5, 0.2128], ["Ga", 0.6667, 0.8333, 0.2128], ["Ga", 0.5, 0.0, 0.2128], ["Ga", 0.6667, 0.3333, 0.2128], ["Ga", 0.8333, 0.6667, 0.2128], ["Ga", 0.8333, 0.1667, 0.2128], ["N", 0.1667, 0.6667, 0.2259], ["N", 0.3333, 1.0, 0.2259], ["N", 0.1667, 0.1667, 0.2259], ["N", 0.3333, 0.5, 0.2259], ["N", 0.5, 0.8333, 0.2259], ["N", 0.5, 0.3333, 0.2259], ["N", 0.6667, 0.6667, 0.2259], ["N", 0.8333, 1.0, 0.2259], ["N", 0.6667, 0.1667, 0.2259], ["N", 0.8333, 0.5, 0.2259], ["N", 0.0, 0.8333, 0.2259], ["N", 1.0, 0.3333, 0.2259], ["H", 0.3333, 1.0, 0.2468], ["H", 0.1667, 0.1667, 0.2468], ["H", 0.3333, 0.5, 0.2468], ["H", 0.5, 0.8333, 0.2468], ["H", 0.6667, 0.6667, 0.2468], ["H", 0.6667, 0.1667, 0.2468], ["H", 0.8333, 0.5, 0.2468], ["H", 0.0, 0.8333, 0.2468], ["H", 1.0, 0.3333, 0.2468], ["Zn", 0.6676, 0.4757, 0.8358], ["Zn", 0.5885, 0.3035, 0.7839], ["Zn", 0.5013, 0.0081, 0.6806], ["Zn", 0.9309, 0.8139, 0.7398], ["O", 0.5089, 0.3617, 0.861], ["Zn", 0.9235, 0.4753, 0.7966], ["Zn", 0.4134, 0.8827, 0.7333], ["Zn", 0.0173, 0.3537, 0.9466], ["Zn", 0.546, 0.4869, 0.6858], ["Zn", 0.1719, 0.4591, 0.836], ["Zn", 0.5194, 0.0571, 0.8896], ["O", 0.5528, 0.2028, 0.9158], ["O", 0.324, 0.467, 0.6543], ["O", 0.4884, 0.9949, 0.9621], ["O", 0.0832, 0.3944, 0.9097], ["Zn", 0.5048, 0.6602, 0.6326], ["O", 0.5136, 0.5091, 0.611], ["Zn", 0.1579, 0.9771, 0.6348], ["Zn", 0.8277, 0.4979, 0.9476], ["O", 0.3974, 0.4721, 0.7108], ["Zn", 0.0111, 0.8469, 0.9488], ["Zn", 0.2582, 0.7344, 0.795], ["O", 0.3656, 0.0317, 0.8673], ["O", 0.0372, 0.876, 0.8612], ["O", 0.8366, 0.0596, 0.7498], ["O", 0.6743, 0.0877, 0.8615], ["Zn", 0.6589, 0.9882, 0.6306], ["Zn", 0.0399, 0.13, 0.74], ["O", 0.3468, 0.1745, 0.9649], ["Zn", 0.1803, 0.5569, 0.8907], ["Zn", 0.9915, 0.6625, 0.6315], ["Zn", 0.8493, 0.0156, 0.9442], ["Zn", 0.433, 0.1793, 0.8401], ["Zn", 0.3253, 0.3489, 0.8813], ["Zn", 0.237, 0.353, 0.6874], ["Zr", 0.6923, 0.6734, 0.9344], ["O", 0.6592, 0.2004, 0.6615], ["Zn", 0.7187, 0.9683, 0.888], ["O", 0.2735, 0.1333, 0.8162], ["O", 0.1749, 0.3378, 0.962], ["O", 0.5046, 0.8654, 0.658], ["Zn", 0.7897, 0.1953, 0.7574], ["O", 0.6391, 0.6619, 0.6641], ["O", 0.8328, 0.8496, 0.7079], ["Zn", 0.8448, 0.7085, 0.6821], ["Zn", 0.5011, 0.6585, 0.8741], ["O", 0.3415, 0.0088, 0.6563], ["O", 0.5368, 0.8044, 0.7151], ["O", 0.6697, 0.3381, 0.6122], ["O", 0.0649, 0.1843, 0.6988], ["Zr", 0.787, 0.2199, 0.8291], ["O", 0.6407, 0.4177, 0.7108], ["O", 0.1596, 0.3239, 0.7504], ["Zn", 0.1416, 0.9966, 0.791], ["O", 0.0106, 0.0169, 0.613], ["O", 0.9795, 0.2955, 0.8474], ["O", 0.1653, 0.8291, 0.613], ["Zn", 0.7051, 0.8644, 0.7352], ["O", 0.8325, 0.1739, 0.9594], ["O", 0.1413, 0.8269, 0.809], ["O", 0.9446, 0.6749, 0.717], ["O", 0.1892, 0.7102, 0.8755], ["O", 0.4952, 0.0601, 0.7166], ["O", 0.3844, 0.845, 0.829], ["Zn", 0.1034, 0.3706, 0.7828], ["Zn", 0.9501, 0.7156, 0.8053], ["O", 0.7144, 0.5143, 0.9179], ["Zn", 0.3593, 0.6277, 0.7098], ["Zn", 0.8258, 0.3184, 0.6298], ["O", 0.9838, 0.4928, 0.962], ["O", 0.8335, 0.5474, 0.6609], ["O", 0.9995, 0.4955, 0.6132], ["O", 0.9606, 0.9933, 0.8149], ["Zn", 0.114, 0.1616, 0.832], ["O", 0.7004, 0.2982, 0.7546], ["O", 0.2453, 0.7138, 0.72], ["O", 0.7612, 0.7887, 0.7664], ["O", 0.6609, 0.8244, 0.6122], ["Zr", 0.0424, 0.9853, 0.8939], ["O", 0.0129, 0.022, 0.9623], ["Zn", 0.7415, 0.3732, 0.6828], ["O", 0.6855, 0.8397, 0.9598], ["Zn", 0.3414, 0.3569, 0.7422], ["O", 0.8806, 0.8248, 0.917], ["O", 0.9009, 0.2869, 0.7909], ["O", 0.1591, 0.3359, 0.6126], ["O", 0.8635, 0.5839, 0.7746], ["Zn", 0.975, 0.1605, 0.6293], ["O", 0.6661, 0.3298, 0.9638], ["O", 0.3588, 0.6612, 0.9594], ["O", 0.6682, 0.8194, 0.8592], ["O", 0.8129, 0.1538, 0.6104], ["Zn", 0.5757, 0.9041, 0.8384], ["O", 0.695, 0.0167, 0.8071], ["O", 0.8096, 0.9862, 0.6571], ["O", 0.357, 0.3462, 0.92], ["O", 0.1684, 0.8423, 0.9628], ["Zn", 0.5025, 0.9983, 0.7964], ["O", 0.905, 0.0679, 0.9037], ["Zn", 0.3351, 0.8401, 0.634], ["O", 0.584, 0.9591, 0.9135], ["O", 0.7839, 0.6715, 0.8244], ["O", 0.4992, 0.3458, 0.6563], ["Zn", 0.8409, 0.8499, 0.6309], ["Zr", 0.0761, 0.6173, 0.6974], ["O", 0.5582, 0.4474, 0.801], ["Zn", 0.3576, 0.3156, 0.7966], ["Zn", 0.9582, 1.0, 0.6819], ["Zn", 0.9721, 0.2958, 0.6931], ["Zn", 0.8104, 0.4909, 0.7365], ["Zn", 0.6771, 0.5142, 0.6322], ["Zn", 0.3581, 0.4997, 0.9422], ["Zn", 0.5299, 0.235, 0.729], ["Zr", 0.2211, 0.8558, 0.8506], ["Zn", 0.5947, 0.364, 0.8946], ["Zn", 0.3251, 0.0042, 0.9467], ["O", 0.4181, 0.261, 0.7594], ["O", 0.9957, 0.8719, 0.6599], ["Zn", 0.8504, 0.8477, 0.842], ["Zn", 0.6525, 0.1579, 0.9445], ["O", 0.8413, 0.6739, 0.9641], ["O", 0.9071, 0.4125, 0.7083], ["O", 0.3124, 0.5157, 0.8664], ["O", 0.3263, 0.1712, 0.6126], ["O", 0.1888, 0.0226, 0.92], ["Zn", 0.6461, 0.8338, 0.6795], ["O", 0.0698, 0.9857, 0.7557], ["O", 0.1646, 0.4901, 0.6884], ["Zn", 0.5011, 0.8306, 0.9431], ["O", 0.5675, 0.1744, 0.8135], ["O", 0.7987, 0.4085, 0.8299], ["Zr", 0.4939, 0.1801, 0.6374], ["Zr", 0.1621, 0.4971, 0.6418], ["Zn", 0.0071, 0.2475, 0.8837], ["O", 0.5347, 0.6582, 0.9122], ["O", 0.8377, 0.6797, 0.6125], ["O", 0.2113, 0.3416, 0.8116], ["O", 0.5017, 0.0167, 0.6121], ["Zn", 0.3459, 0.3486, 0.6275], ["Zn", 0.1994, 0.187, 0.9443], ["Zn", 0.5038, 0.3311, 0.9452], ["O", 0.3973, 0.8613, 0.7716], ["Zn", 0.8232, 0.9695, 0.7873], ["O", 0.1401, 0.6662, 0.6578], ["O", 0.5326, 0.5165, 0.9623], ["O", 0.1449, 0.1804, 0.872], ["Zn", 0.6924, 0.6207, 0.7853], ["O", 0.1281, 0.546, 0.8038], ["O", 0.327, 0.6601, 0.6153], ["O", 0.9782, 0.3126, 0.653]]}, "structure_after_r2scan": {"lattice_angstrom": [[9.567, 5.524, 0.0], [-9.567, 5.524, 0.0], [0.0, 0.0, 48.827]], "sites_fractional": [["Ga", 0.9979, 0.4975, 0.5751], ["Ga", 0.1645, 0.8313, 0.5751], ["Ga", 0.0005, 0.0013, 0.575], ["Ga", 0.1626, 0.3325, 0.5744], ["Ga", 0.3301, 0.6637, 0.5765], ["Ga", 0.3294, 0.1652, 0.5738], ["Ga", 0.501, 0.5007, 0.5734], ["Ga", 0.6637, 0.8301, 0.5744], ["Ga", 0.4981, 0.0008, 0.5744], ["Ga", 0.6654, 0.333, 0.574], ["Ga", 0.8321, 0.6678, 0.5747], ["Ga", 0.8273, 0.1623, 0.5729], ["N", 0.1654, 0.6645, 0.5622], ["N", 0.33, 0.9984, 0.5615], ["N", 0.1646, 0.1673, 0.5612], ["N", 0.3315, 0.4997, 0.5619], ["N", 0.496, 0.8312, 0.5623], ["N", 0.4981, 0.3317, 0.5612], ["N", 0.6667, 0.6666, 0.5608], ["N", 0.8317, 0.9967, 0.5614], ["N", 0.6632, 0.1663, 0.5606], ["N", 0.8329, 0.5007, 0.5618], ["N", 0.9997, 0.8343, 0.5619], ["N", 0.9959, 0.3311, 0.5613], ["Ga", 0.1669, 0.6664, 0.522], ["Ga", 0.3328, 0.9996, 0.5216], ["Ga", 0.1662, 0.1668, 0.5214], ["Ga", 0.333, 0.5004, 0.5218], ["Ga", 0.4991, 0.8327, 0.522], ["Ga", 0.4999, 0.3331, 0.5214], ["Ga", 0.6672, 0.667, 0.5212], ["Ga", 0.8334, 0.9992, 0.5215], ["Ga", 0.666, 0.1666, 0.5211], ["Ga", 0.8336, 0.5004, 0.5217], ["Ga", 0.0001, 0.8336, 0.5218], ["Ga", 0.9997, 0.3334, 0.5215], ["N", 0.0, 0.5, 0.5083], ["N", 0.1667, 0.8333, 0.5083], ["N", 0.0, 0.0, 0.5083], ["N", 0.1667, 0.3333, 0.5083], ["N", 0.3333, 0.6667, 0.5083], ["N", 0.3333, 0.1667, 0.5083], ["N", 0.5, 0.5, 0.5083], ["N", 0.6667, 0.8333, 0.5083], ["N", 0.5, 0.0, 0.5083], ["N", 0.6667, 0.3333, 0.5083], ["N", 0.8333, 0.6667, 0.5083], ["N", 0.8333, 0.1667, 0.5083], ["Ga", 0.0, 0.5, 0.4682], ["Ga", 0.1667, 0.8333, 0.4682], ["Ga", 0.0, 0.0, 0.4682], ["Ga", 0.1667, 0.3333, 0.4682], ["Ga", 0.3333, 0.6667, 0.4682], ["Ga", 0.3333, 0.1667, 0.4682], ["Ga", 0.5, 0.5, 0.4682], ["Ga", 0.6667, 0.8333, 0.4682], ["Ga", 0.5, 0.0, 0.4682], ["Ga", 0.6667, 0.3333, 0.4682], ["Ga", 0.8333, 0.6667, 0.4682], ["Ga", 0.8333, 0.1667, 0.4682], ["N", 0.1667, 0.6667, 0.4551], ["N", 0.3333, 1.0, 0.4551], ["N", 0.1667, 0.1667, 0.4551], ["N", 0.3333, 0.5, 0.4551], ["N", 0.5, 0.8333, 0.4551], ["N", 0.5, 0.3333, 0.4551], ["N", 0.6667, 0.6667, 0.4551], ["N", 0.8333, 1.0, 0.4551], ["N", 0.6667, 0.1667, 0.4551], ["N", 0.8333, 0.5, 0.4551], ["N", 0.0, 0.8333, 0.4551], ["N", 1.0, 0.3333, 0.4551], ["Ga", 0.1667, 0.6667, 0.4151], ["Ga", 0.3333, 1.0, 0.4151], ["Ga", 0.1667, 0.1667, 0.4151], ["Ga", 0.3333, 0.5, 0.4151], ["Ga", 0.5, 0.8333, 0.4151], ["Ga", 0.5, 0.3333, 0.4151], ["Ga", 0.6667, 0.6667, 0.4151], ["Ga", 0.8333, 1.0, 0.4151], ["Ga", 0.6667, 0.1667, 0.4151], ["Ga", 0.8333, 0.5, 0.4151], ["Ga", 0.0, 0.8333, 0.4151], ["Ga", 1.0, 0.3333, 0.4151], ["N", 0.0, 0.5, 0.4019], ["N", 0.1667, 0.8333, 0.4019], ["N", 0.0, 0.0, 0.4019], ["N", 0.1667, 0.3333, 0.4019], ["N", 0.3333, 0.6667, 0.4019], ["N", 0.3333, 0.1667, 0.4019], ["N", 0.5, 0.5, 0.4019], ["N", 0.6667, 0.8333, 0.4019], ["N", 0.5, 0.0, 0.4019], ["N", 0.6667, 0.3333, 0.4019], ["N", 0.8333, 0.6667, 0.4019], ["N", 0.8333, 0.1667, 0.4019], ["Ga", 0.0, 0.5, 0.3619], ["Ga", 0.1667, 0.8333, 0.3619], ["Ga", 0.0, 0.0, 0.3619], ["Ga", 0.1667, 0.3333, 0.3619], ["Ga", 0.3333, 0.6667, 0.3619], ["Ga", 0.3333, 0.1667, 0.3619], ["Ga", 0.5, 0.5, 0.3619], ["Ga", 0.6667, 0.8333, 0.3619], ["Ga", 0.5, 0.0, 0.3619], ["Ga", 0.6667, 0.3333, 0.3619], ["Ga", 0.8333, 0.6667, 0.3619], ["Ga", 0.8333, 0.1667, 0.3619], ["N", 0.1667, 0.6667, 0.3488], ["N", 0.3333, 1.0, 0.3488], ["N", 0.1667, 0.1667, 0.3488], ["N", 0.3333, 0.5, 0.3488], ["N", 0.5, 0.8333, 0.3488], ["N", 0.5, 0.3333, 0.3488], ["N", 0.6667, 0.6667, 0.3488], ["N", 0.8333, 1.0, 0.3488], ["N", 0.6667, 0.1667, 0.3488], ["N", 0.8333, 0.5, 0.3488], ["N", 0.0, 0.8333, 0.3488], ["N", 1.0, 0.3333, 0.3488], ["H", 0.3333, 1.0, 0.3279], ["H", 0.1667, 0.1667, 0.3279], ["H", 0.3333, 0.5, 0.3279], ["H", 0.5, 0.8333, 0.3279], ["H", 0.6667, 0.6667, 0.3279], ["H", 0.6667, 0.1667, 0.3279], ["H", 0.8333, 0.5, 0.3279], ["H", 0.0, 0.8333, 0.3279], ["H", 1.0, 0.3333, 0.3279], ["Ga", 0.0006, 0.5021, 0.9993], ["Ga", 0.1683, 0.8327, 0.0001], ["Ga", 0.0038, 0.0047, 0.0006], ["Ga", 0.1701, 0.3344, 0.0001], ["Ga", 0.3359, 0.6648, 0.9975], ["Ga", 0.3366, 0.1678, 0.0025], ["Ga", 0.506, 0.5031, 0.0004], ["Ga", 0.6702, 0.8345, 0.999], ["Ga", 0.4979, 0.9982, 0.0004], ["Ga", 0.6678, 0.3332, 0.0014], ["Ga", 0.8352, 0.6682, 0.002], ["Ga", 0.8336, 0.1687, 0.9989], ["N", 0.1703, 0.6658, 0.0122], ["N", 0.3339, 0.9991, 0.0141], ["N", 0.1692, 0.169, 0.0138], ["N", 0.3369, 0.5009, 0.0126], ["N", 0.5019, 0.8322, 0.0121], ["N", 0.5032, 0.3363, 0.0141], ["N", 0.6693, 0.6705, 0.0137], ["N", 0.8345, 0.0027, 0.0124], ["N", 0.6671, 0.1649, 0.013], ["N", 0.8351, 0.5009, 0.0138], ["N", 0.0026, 0.8366, 0.0134], ["N", 0.0012, 0.3339, 0.0123], ["Ga", 0.1676, 0.6664, 0.0525], ["Ga", 0.3333, 0.9994, 0.0536], ["Ga", 0.1667, 0.1672, 0.0535], ["Ga", 0.3338, 0.5005, 0.0527], ["Ga", 0.5, 0.8326, 0.0524], ["Ga", 0.5007, 0.3343, 0.0536], ["Ga", 0.6668, 0.6675, 0.0534], ["Ga", 0.8331, 0.0003, 0.0527], ["Ga", 0.6668, 0.166, 0.0531], ["Ga", 0.8339, 0.5001, 0.0535], ["Ga", 0.0008, 0.8342, 0.0533], ["Ga", 1.0, 0.3333, 0.0526], ["N", 0.0, 0.5, 0.0663], ["N", 0.1667, 0.8333, 0.0663], ["N", 0.0, 0.0, 0.0663], ["N", 0.1667, 0.3333, 0.0663], ["N", 0.3333, 0.6667, 0.0663], ["N", 0.3333, 0.1667, 0.0663], ["N", 0.5, 0.5, 0.0663], ["N", 0.6667, 0.8333, 0.0663], ["N", 0.5, 0.0, 0.0663], ["N", 0.6667, 0.3333, 0.0663], ["N", 0.8333, 0.6667, 0.0663], ["N", 0.8333, 0.1667, 0.0663], ["Ga", 0.0, 0.5, 0.1064], ["Ga", 0.1667, 0.8333, 0.1064], ["Ga", 0.0, 0.0, 0.1064], ["Ga", 0.1667, 0.3333, 0.1064], ["Ga", 0.3333, 0.6667, 0.1064], ["Ga", 0.3333, 0.1667, 0.1064], ["Ga", 0.5, 0.5, 0.1064], ["Ga", 0.6667, 0.8333, 0.1064], ["Ga", 0.5, 0.0, 0.1064], ["Ga", 0.6667, 0.3333, 0.1064], ["Ga", 0.8333, 0.6667, 0.1064], ["Ga", 0.8333, 0.1667, 0.1064], ["N", 0.1667, 0.6667, 0.1195], ["N", 0.3333, 1.0, 0.1195], ["N", 0.1667, 0.1667, 0.1195], ["N", 0.3333, 0.5, 0.1195], ["N", 0.5, 0.8333, 0.1195], ["N", 0.5, 0.3333, 0.1195], ["N", 0.6667, 0.6667, 0.1195], ["N", 0.8333, 1.0, 0.1195], ["N", 0.6667, 0.1667, 0.1195], ["N", 0.8333, 0.5, 0.1195], ["N", 0.0, 0.8333, 0.1195], ["N", 1.0, 0.3333, 0.1195], ["Ga", 0.1667, 0.6667, 0.1596], ["Ga", 0.3333, 1.0, 0.1596], ["Ga", 0.1667, 0.1667, 0.1596], ["Ga", 0.3333, 0.5, 0.1596], ["Ga", 0.5, 0.8333, 0.1596], ["Ga", 0.5, 0.3333, 0.1596], ["Ga", 0.6667, 0.6667, 0.1596], ["Ga", 0.8333, 1.0, 0.1596], ["Ga", 0.6667, 0.1667, 0.1596], ["Ga", 0.8333, 0.5, 0.1596], ["Ga", 0.0, 0.8333, 0.1596], ["Ga", 1.0, 0.3333, 0.1596], ["N", 0.0, 0.5, 0.1727], ["N", 0.1667, 0.8333, 0.1727], ["N", 0.0, 0.0, 0.1727], ["N", 0.1667, 0.3333, 0.1727], ["N", 0.3333, 0.6667, 0.1727], ["N", 0.3333, 0.1667, 0.1727], ["N", 0.5, 0.5, 0.1727], ["N", 0.6667, 0.8333, 0.1727], ["N", 0.5, 0.0, 0.1727], ["N", 0.6667, 0.3333, 0.1727], ["N", 0.8333, 0.6667, 0.1727], ["N", 0.8333, 0.1667, 0.1727], ["Ga", 0.0, 0.5, 0.2128], ["Ga", 0.1667, 0.8333, 0.2128], ["Ga", 0.0, 0.0, 0.2128], ["Ga", 0.1667, 0.3333, 0.2128], ["Ga", 0.3333, 0.6667, 0.2128], ["Ga", 0.3333, 0.1667, 0.2128], ["Ga", 0.5, 0.5, 0.2128], ["Ga", 0.6667, 0.8333, 0.2128], ["Ga", 0.5, 0.0, 0.2128], ["Ga", 0.6667, 0.3333, 0.2128], ["Ga", 0.8333, 0.6667, 0.2128], ["Ga", 0.8333, 0.1667, 0.2128], ["N", 0.1667, 0.6667, 0.2259], ["N", 0.3333, 1.0, 0.2259], ["N", 0.1667, 0.1667, 0.2259], ["N", 0.3333, 0.5, 0.2259], ["N", 0.5, 0.8333, 0.2259], ["N", 0.5, 0.3333, 0.2259], ["N", 0.6667, 0.6667, 0.2259], ["N", 0.8333, 1.0, 0.2259], ["N", 0.6667, 0.1667, 0.2259], ["N", 0.8333, 0.5, 0.2259], ["N", 0.0, 0.8333, 0.2259], ["N", 1.0, 0.3333, 0.2259], ["H", 0.3333, 1.0, 0.2468], ["H", 0.1667, 0.1667, 0.2468], ["H", 0.3333, 0.5, 0.2468], ["H", 0.5, 0.8333, 0.2468], ["H", 0.6667, 0.6667, 0.2468], ["H", 0.6667, 0.1667, 0.2468], ["H", 0.8333, 0.5, 0.2468], ["H", 0.0, 0.8333, 0.2468], ["H", 1.0, 0.3333, 0.2468], ["Zn", 0.6613, 0.4644, 0.8358], ["Zn", 0.5809, 0.2932, 0.7836], ["Zn", 0.4881, 0.9977, 0.6805], ["Zn", 0.9217, 0.7998, 0.74], ["O", 0.5023, 0.3535, 0.8612], ["Zn", 0.9184, 0.4662, 0.7971], ["Zn", 0.4007, 0.869, 0.7336], ["Zn", 0.0142, 0.3488, 0.9467], ["Zn", 0.536, 0.4759, 0.686], ["Zn", 0.1672, 0.448, 0.8361], ["Zn", 0.5127, 0.0502, 0.8896], ["O", 0.5484, 0.1972, 0.9159], ["O", 0.3138, 0.453, 0.6547], ["O", 0.4853, 0.9913, 0.9623], ["O", 0.0699, 0.3863, 0.9093], ["Zn", 0.5003, 0.6544, 0.6322], ["O", 0.5086, 0.5033, 0.611], ["Zn", 0.1495, 0.9656, 0.6356], ["Zn", 0.8259, 0.4952, 0.9473], ["O", 0.3871, 0.4593, 0.7114], ["Zn", 0.0087, 0.8442, 0.9487], ["Zn", 0.2516, 0.724, 0.7955], ["O", 0.3562, 0.0225, 0.8679], ["O", 0.0283, 0.8678, 0.8615], ["O", 0.825, 0.0446, 0.75], ["O", 0.6677, 0.0799, 0.8618], ["Zn", 0.6535, 0.9828, 0.6312], ["Zn", 0.0281, 0.1153, 0.7402], ["O", 0.345, 0.1722, 0.9649], ["Zn", 0.1666, 0.5483, 0.8903], ["Zn", 0.984, 0.6535, 0.6319], ["Zn", 0.8468, 0.0123, 0.9442], ["Zn", 0.4286, 0.1706, 0.8406], ["Zn", 0.3195, 0.3412, 0.8812], ["Zn", 0.2269, 0.3405, 0.6876], ["Zr", 0.6894, 0.6694, 0.9347], ["O", 0.6481, 0.1873, 0.6619], ["Zn", 0.7134, 0.9628, 0.8881], ["O", 0.265, 0.1175, 0.817], ["O", 0.1737, 0.3351, 0.9619], ["O", 0.4936, 0.8566, 0.6579], ["Zn", 0.779, 0.1805, 0.758], ["O", 0.6291, 0.652, 0.6645], ["O", 0.825, 0.8372, 0.7085], ["Zn", 0.8338, 0.6967, 0.6824], ["Zn", 0.4925, 0.6509, 0.8752], ["O", 0.3329, 0.0025, 0.6559], ["O", 0.5259, 0.7914, 0.7152], ["O", 0.6649, 0.3311, 0.6122], ["O", 0.0553, 0.1717, 0.6991], ["Zr", 0.7802, 0.2104, 0.8293], ["O", 0.6289, 0.4041, 0.7111], ["O", 0.1492, 0.3082, 0.751], ["Zn", 0.1373, 0.9853, 0.7908], ["O", 0.0063, 0.01, 0.6134], ["O", 0.9731, 0.2831, 0.847], ["O", 0.1603, 0.8213, 0.6131], ["Zn", 0.6938, 0.8484, 0.7352], ["O", 0.8294, 0.1698, 0.9595], ["O", 0.1304, 0.8132, 0.8089], ["O", 0.9329, 0.6596, 0.7173], ["O", 0.1778, 0.7006, 0.8746], ["O", 0.4735, 0.044, 0.7164], ["O", 0.3783, 0.8392, 0.8291], ["Zn", 0.0942, 0.3564, 0.7835], ["Zn", 0.9386, 0.7065, 0.8047], ["O", 0.7104, 0.5104, 0.9178], ["Zn", 0.3481, 0.6145, 0.71], ["Zn", 0.8209, 0.3119, 0.6296], ["O", 0.9819, 0.4897, 0.9618], ["O", 0.8232, 0.5362, 0.6611], ["O", 0.995, 0.489, 0.6133], ["O", 0.9506, 0.9796, 0.8153], ["Zn", 0.1036, 0.1468, 0.8321], ["O", 0.6879, 0.2815, 0.7542], ["O", 0.2331, 0.699, 0.721], ["O", 0.7493, 0.7744, 0.7667], ["O", 0.6571, 0.8198, 0.6122], ["Zr", 0.0385, 0.9798, 0.894], ["O", 0.0105, 0.0194, 0.9624], ["Zn", 0.7309, 0.3612, 0.6828], ["O", 0.6841, 0.8362, 0.96], ["Zn", 0.3315, 0.3432, 0.7426], ["O", 0.8768, 0.8197, 0.9172], ["O", 0.892, 0.277, 0.7909], ["O", 0.154, 0.3303, 0.6123], ["O", 0.8513, 0.568, 0.7751], ["Zn", 0.9732, 0.1566, 0.6287], ["O", 0.6651, 0.3265, 0.9637], ["O", 0.358, 0.6578, 0.9599], ["O", 0.6596, 0.8102, 0.86], ["O", 0.8089, 0.1473, 0.6105], ["Zn", 0.5692, 0.8955, 0.8387], ["O", 0.6873, 0.0072, 0.8073], ["O", 0.797, 0.9744, 0.6579], ["O", 0.3562, 0.3436, 0.9199], ["O", 0.1661, 0.8395, 0.9628], ["Zn", 0.4956, 0.9894, 0.7968], ["O", 0.8997, 0.0602, 0.9037], ["Zn", 0.3288, 0.8325, 0.6336], ["O", 0.5803, 0.9559, 0.9138], ["O", 0.7736, 0.6605, 0.8245], ["O", 0.494, 0.3385, 0.6561], ["Zn", 0.8345, 0.8433, 0.6311], ["Zr", 0.0661, 0.604, 0.6979], ["O", 0.5478, 0.4338, 0.8011], ["Zn", 0.3478, 0.3, 0.7971], ["Zn", 0.9459, 0.9882, 0.6822], ["Zn", 0.962, 0.2824, 0.6929], ["Zn", 0.7986, 0.4755, 0.7366], ["Zn", 0.6704, 0.5066, 0.6325], ["Zn", 0.3577, 0.4976, 0.9422], ["Zn", 0.5177, 0.2206, 0.7289], ["Zr", 0.2129, 0.8483, 0.8501], ["Zn", 0.5878, 0.3583, 0.8951], ["Zn", 0.3229, 0.0015, 0.9465], ["O", 0.4053, 0.2446, 0.7601], ["O", 0.9845, 0.8607, 0.6602], ["Zn", 0.842, 0.8354, 0.8428], ["Zn", 0.6492, 0.1528, 0.9443], ["O", 0.8388, 0.6705, 0.9642], ["O", 0.8966, 0.3986, 0.7081], ["O", 0.305, 0.508, 0.867], ["O", 0.3247, 0.1672, 0.612], ["O", 0.1845, 0.0194, 0.9204], ["Zn", 0.6324, 0.8227, 0.6794], ["O", 0.0588, 0.9714, 0.7563], ["O", 0.1562, 0.4789, 0.6884], ["Zn", 0.4985, 0.8262, 0.9432], ["O", 0.5622, 0.1673, 0.8138], ["O", 0.795, 0.4, 0.8307], ["Zr", 0.4875, 0.1729, 0.637], ["Zr", 0.1559, 0.4887, 0.6421], ["Zn", 1.0, 0.2384, 0.8836], ["O", 0.529, 0.6557, 0.9133], ["O", 0.8321, 0.673, 0.6128], ["O", 0.2031, 0.327, 0.812], ["O", 0.4978, 0.0109, 0.6121], ["Zn", 0.3405, 0.3412, 0.6273], ["Zn", 0.1977, 0.1841, 0.9441], ["Zn", 0.5025, 0.3278, 0.9455], ["O", 0.3906, 0.8512, 0.7719], ["Zn", 0.8142, 0.9565, 0.7875], ["O", 0.1294, 0.6546, 0.6583], ["O", 0.5315, 0.5131, 0.9625], ["O", 0.1396, 0.1729, 0.8721], ["Zn", 0.6791, 0.608, 0.7858], ["O", 0.1229, 0.5344, 0.804], ["O", 0.3216, 0.6521, 0.6155], ["O", 0.9711, 0.3038, 0.6529]]}, "definitions": "The barrier for holes is the channel's valence edge less the insulator's, and that for electrons is the insulator's conduction edge less the channel's. By our own rule, the glass's valence edge passes over one filled level for every 20 anions, which in oxides usually puts it 0.2 to 0.7 eV under the highest, and with nitrogen can put it further. Its conduction edge passes over up to as many empty levels that are spread over fewer than ten atoms.", "run_times": ["r²SCAN and HSE06 on the channel's crystal (4 atoms): 11 s on 16 vCPUs (Intel Xeon).", "melt, quench and vibrations of the glass with PET-MAD, 6 runs (134 atoms): 2,871 to 3,085 s each on 4 vCPUs (AMD EPYC).", "r²SCAN relaxation of the glass in the DFT code, 6 runs (134 atoms): 192 to 820 s each on 16 vCPUs (AMD EPYC, Intel Xeon).", "levels of the glass in the DFT code, once with HSE06 and twice with dielectric-dependent PBE0, 6 runs (134 atoms): 472 to 1,155 s each on 16 vCPUs (AMD EPYC, Intel Xeon).", "melt and quench of the insulator on the channel with PET-MAD, 10 runs (318 atoms): 826 to 4,331 s each on 16 vCPUs (AMD EPYC, Intel Xeon).", "r²SCAN relaxation of the stack in the DFT code, 10 runs (408 atoms): 367 to 699 s each on 16 vCPUs (AMD EPYC, Intel Xeon)."]}